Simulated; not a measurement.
{"series": "the core lines of HfO₂/SiO₂ on Si(001) and of stacks of the same bonding, by the channel's share of Ge", "what_changes": "the channel's share of Ge", "about": "These values are gathered from the members' own records, and the series may have further members that aren't given here. A pair of members is compared in the methods that have both. The methods disagree on it if two put it in opposite orders, each by more than any stated margin, and it's otherwise too close to tell if one is within that margin. Signs are counted likewise. A percentage is null where the mean size is within the margin. Agreement between methods doesn't show that they're right.", "quantities": [{"quantity": "the mean Si 2p binding energy from the valence edge of the first layer, in eV, in layer 1", "methods_and_checks": [{"for": ["0% (Si, in a stack of HfO₂/SiO₂ on Si(001))"], "about": "XPS binding energies by ΔSCF in VASP 6.6.1, with plane waves to 420 eV and PAW potentials, in the screened hybrid HSE06, the meta-GGA r²SCAN and the GGA PBEsol, each self-consistent. A binding energy is the total energy with one core electron taken from one atom, less the ground state's, with the atoms held. The valence electrons relax about the hole. The hole is spherical and has no spin, and the other core electrons are frozen, so there are no multiplets, spin–orbit splittings, satellites or widths. The structures were relaxed beforehand in our DFT code's HSE06. The runs have the one k-point (¼, ¼, ¼). The electron leaves the cell, and the hole's periodic images are removed by this study's own solution of Komsa and Pasquarello's model, with the layers' calculated optical permittivities. That leaves a lone hole at its nearest interface, with the thick layer on each side going on for ever, and with any layer of under 8.5 Å between them as it is. No layer has free carriers. Each binding energy is calculated as a difference from the same line in a gas, and put on an absolute scale by the measured Si 2p at 107.3 eV in SiH₄ (as given in Ozaki, arXiv:1607.05544, 2016). A shift uses no measured value. The valence edge of Si is its bulk's, at the layer's middle in the clean stack, in each functional's own bands, and a crystal's includes spin–orbit coupling. Its distance from this cell's last filled level is our DFT code's, with r²SCAN's for PBEsol. A measurement from the Fermi level is higher by that level's height over the edge. Against measurements, this study's HSE06 values (r²SCAN's at metals) were off on average by 0.32 eV (28.4%) in 55 shifts of atoms at interfaces or defects (with the right sign in 50 of the 51 of 0.3 eV or more), 0.33 eV (12.1%) in 16 shifts between layers (with the right sign in 16 of the 16 of 0.3 eV or more) and 0.42 eV (42% of a typical shift of 1 eV) in 38 lines counted from another element's or from a metal's Fermi level. Our marks are 25% with nine right signs in ten for each of the first two groups, and 0.5 eV for the third. By those, the first misses. Without GeO₂'s values, whose miss led us to change Ge's PAW file, the first group was 0.29 eV (26.6%) off, and the first misses. 49 more measured values have no calculated one. A measured peak's assignment to a bonding is itself often inferred, and some were measured on another shell, as Ga's and Ge's 3d. Of the shifts in the first two groups, Si's 36 were 0.20 eV (10.8%) off. As a test of the frozen core, HSE06's shifts between gas molecules were set against all-electron ΔSCF in PySCF: Si 2p was, on average over 5 shifts, 0.26 eV (12%) too large. Each value is a layer's mean, in one small model, and atoms of one bonding differ by a few tenths of an eV in a glass. The core is frozen but for the hole."}, {"for": ["25% (Si₀.₇₅Ge₀.₂₅, in a stack of HfO₂/SiO₂ on Si₀.₇₅Ge₀.₂₅(001))"], "about": "XPS binding energies by ΔSCF in VASP 6.6.1, with plane waves to 420 eV and PAW potentials, in the screened hybrid HSE06, the meta-GGA r²SCAN and the GGA PBEsol, each self-consistent. A binding energy is the total energy with one core electron taken from one atom, less the ground state's, with the atoms held. The valence electrons relax about the hole. The hole is spherical and has no spin, and the other core electrons are frozen, so there are no multiplets, spin–orbit splittings, satellites or widths. The structures were relaxed beforehand in our DFT code's HSE06. The runs have the one k-point (¼, ¼, ¼). The electron leaves the cell, and the hole's periodic images are removed by this study's own solution of Komsa and Pasquarello's model, with the layers' calculated optical permittivities. That leaves a lone hole at its nearest interface, with the thick layer on each side going on for ever, and with any layer of under 8.5 Å between them as it is. No layer has free carriers. Each binding energy is calculated as a difference from the same line in a gas, and put on an absolute scale by the measured Si 2p at 107.3 eV in SiH₄ (as given in Ozaki, arXiv:1607.05544, 2016). A shift uses no measured value. The valence edge of Si₀.₇₅Ge₀.₂₅ is its bulk's, at the layer's middle in the clean stack, in each functional's own bands, and a crystal's includes spin–orbit coupling. Its distance from this cell's last filled level is our DFT code's, with r²SCAN's for PBEsol. A measurement from the Fermi level is higher by that level's height over the edge. Against measurements, this study's HSE06 values (r²SCAN's at metals) were off on average by 0.32 eV (28.4%) in 55 shifts of atoms at interfaces or defects (with the right sign in 50 of the 51 of 0.3 eV or more), 0.33 eV (12.1%) in 16 shifts between layers (with the right sign in 16 of the 16 of 0.3 eV or more) and 0.42 eV (42% of a typical shift of 1 eV) in 38 lines counted from another element's or from a metal's Fermi level. Our marks are 25% with nine right signs in ten for each of the first two groups, and 0.5 eV for the third. By those, the first misses. Without GeO₂'s values, whose miss led us to change Ge's PAW file, the first group was 0.29 eV (26.6%) off, and the first misses. 49 more measured values have no calculated one. A measured peak's assignment to a bonding is itself often inferred, and some were measured on another shell, as Ga's and Ge's 3d. Of the shifts in the first two groups, Si's 36 were 0.20 eV (10.8%) off. As a test of the frozen core, HSE06's shifts between gas molecules were set against all-electron ΔSCF in PySCF: Si 2p was, on average over 5 shifts, 0.26 eV (12%) too large. Each value is a layer's mean, in one small model, and atoms of one bonding differ by a few tenths of an eV in a glass. The core is frozen but for the hole."}, {"for": ["50% (Si₀.₅Ge₀.₅, in a stack of HfO₂/SiO₂ on Si₀.₅Ge₀.₅(001))"], "about": "XPS binding energies by ΔSCF in VASP 6.6.1, with plane waves to 420 eV and PAW potentials, in the screened hybrid HSE06, the meta-GGA r²SCAN and the GGA PBEsol, each self-consistent. A binding energy is the total energy with one core electron taken from one atom, less the ground state's, with the atoms held. The valence electrons relax about the hole. The hole is spherical and has no spin, and the other core electrons are frozen, so there are no multiplets, spin–orbit splittings, satellites or widths. The structures were relaxed beforehand in our DFT code's HSE06. The runs have the one k-point (¼, ¼, ¼). The electron leaves the cell, and the hole's periodic images are removed by this study's own solution of Komsa and Pasquarello's model, with the layers' calculated optical permittivities. That leaves a lone hole at its nearest interface, with the thick layer on each side going on for ever, and with any layer of under 8.5 Å between them as it is. No layer has free carriers. Each binding energy is calculated as a difference from the same line in a gas, and put on an absolute scale by the measured Si 2p at 107.3 eV in SiH₄ (as given in Ozaki, arXiv:1607.05544, 2016). A shift uses no measured value. The valence edge of Si₀.₅Ge₀.₅ is its bulk's, at the layer's middle in the clean stack, in each functional's own bands, and a crystal's includes spin–orbit coupling. Its distance from this cell's last filled level is our DFT code's, with r²SCAN's for PBEsol. A measurement from the Fermi level is higher by that level's height over the edge. Against measurements, this study's HSE06 values (r²SCAN's at metals) were off on average by 0.32 eV (28.4%) in 55 shifts of atoms at interfaces or defects (with the right sign in 50 of the 51 of 0.3 eV or more), 0.33 eV (12.1%) in 16 shifts between layers (with the right sign in 16 of the 16 of 0.3 eV or more) and 0.42 eV (42% of a typical shift of 1 eV) in 38 lines counted from another element's or from a metal's Fermi level. Our marks are 25% with nine right signs in ten for each of the first two groups, and 0.5 eV for the third. By those, the first misses. Without GeO₂'s values, whose miss led us to change Ge's PAW file, the first group was 0.29 eV (26.6%) off, and the first misses. 49 more measured values have no calculated one. A measured peak's assignment to a bonding is itself often inferred, and some were measured on another shell, as Ga's and Ge's 3d. Of the shifts in the first two groups, Si's 36 were 0.20 eV (10.8%) off. As a test of the frozen core, HSE06's shifts between gas molecules were set against all-electron ΔSCF in PySCF: Si 2p was, on average over 5 shifts, 0.26 eV (12%) too large. Each value is a layer's mean, in one small model, and atoms of one bonding differ by a few tenths of an eV in a glass. The core is frozen but for the hole."}], "members": [{"member": "0% (Si, in a stack of HfO₂/SiO₂ on Si(001))", "note": "In our DFT code's HSE06 its barrier for holes from Si into amorphous SiO₂, as a mean over its interfaces, is 0.61 eV (14%) under the median of 4 laboratories' measurements. In our DFT code's HSE06 its barrier for holes from amorphous HfO₂ into amorphous SiO₂, as a mean over its interfaces, is 0.54 eV (53%) under the median of 2 laboratories' measurements.", "HSE06": 99.13, "r²SCAN": 99.28, "PBEsol": 99.59}, {"member": "25% (Si₀.₇₅Ge₀.₂₅, in a stack of HfO₂/SiO₂ on Si₀.₇₅Ge₀.₂₅(001))", "note": "In our DFT code's HSE06 its barrier for holes from amorphous HfO₂ into amorphous SiO₂, as a mean over its interfaces, is 0.54 eV (53%) under the median of 2 laboratories' measurements.", "HSE06": 99.41, "r²SCAN": 99.54, "PBEsol": 99.83}, {"member": "50% (Si₀.₅Ge₀.₅, in a stack of HfO₂/SiO₂ on Si₀.₅Ge₀.₅(001))", "note": "In our DFT code's HSE06 its barrier for holes from amorphous HfO₂ into amorphous SiO₂, as a mean over its interfaces, is 0.54 eV (53%) under the median of 2 laboratories' measurements.", "HSE06": 99.69, "r²SCAN": 99.8, "PBEsol": 100.09}], "agreement": {"margin": 0.1, "all methods": {"on_each_member's_sign": {"agree": 3, "disagree": 0}, "on_each_pair's_order": {"agree": 3, "disagree": 0}}, "r²SCAN against HSE06": {"on_each_member's_sign": {"agree": 3, "disagree": 0}, "on_each_pair's_order": {"agree": 3, "disagree": 0}, "mean_difference": 0.13, "mean_absolute_difference_as_percent_of_the_mean_size": 0.1, "mean_absolute_difference_in_changes_between_members_as_percent_of_their_mean_size": 7.1}, "PBEsol against HSE06": {"on_each_member's_sign": {"agree": 3, "disagree": 0}, "on_each_pair's_order": {"agree": 3, "disagree": 0}, "mean_difference": 0.427, "mean_absolute_difference_as_percent_of_the_mean_size": 0.4, "mean_absolute_difference_in_changes_between_members_as_percent_of_their_mean_size": 10.7}}}, {"quantity": "the mean Hf 4f binding energy from the valence edge of the first layer, less that of gaseous HfF₄ from the vacuum, in eV, in layer 3", "methods_and_checks": [{"for": ["0% (amorphous HfO₂, in a stack of HfO₂/SiO₂ on Si(001))"], "about": "XPS binding energies by ΔSCF in VASP 6.6.1, with plane waves to 420 eV and PAW potentials, in the screened hybrid HSE06, the meta-GGA r²SCAN and the GGA PBEsol, each self-consistent. A binding energy is the total energy with one core electron taken from one atom, less the ground state's, with the atoms held. The valence electrons relax about the hole. The hole is spherical and has no spin, and the other core electrons are frozen, so there are no multiplets, spin–orbit splittings, satellites or widths. The structures were relaxed beforehand in our DFT code's HSE06. The runs have the one k-point (¼, ¼, ¼). The electron leaves the cell, and the hole's periodic images are removed by this study's own solution of Komsa and Pasquarello's model, with the layers' calculated optical permittivities. That leaves a lone hole at its nearest interface, with the thick layer on each side going on for ever, and with any layer of under 8.5 Å between them as it is. No layer has free carriers. Each binding energy is calculated as a difference from the same line in a gas. A shift uses no measured value. The valence edge of Si is its bulk's, at the layer's middle in the clean stack, in each functional's own bands, and a crystal's includes spin–orbit coupling. Its distance from this cell's last filled level is our DFT code's, with r²SCAN's for PBEsol. A measurement from the Fermi level is higher by that level's height over the edge. Against measurements, this study's HSE06 values (r²SCAN's at metals) were off on average by 0.32 eV (28.4%) in 55 shifts of atoms at interfaces or defects (with the right sign in 50 of the 51 of 0.3 eV or more), 0.33 eV (12.1%) in 16 shifts between layers (with the right sign in 16 of the 16 of 0.3 eV or more) and 0.42 eV (42% of a typical shift of 1 eV) in 38 lines counted from another element's or from a metal's Fermi level. Our marks are 25% with nine right signs in ten for each of the first two groups, and 0.5 eV for the third. By those, the first misses. Without GeO₂'s values, whose miss led us to change Ge's PAW file, the first group was 0.29 eV (26.6%) off, and the first misses. 49 more measured values have no calculated one. A measured peak's assignment to a bonding is itself often inferred, and some were measured on another shell, as Ga's and Ge's 3d. As a test of the frozen core, HSE06's shifts between gas molecules were set against all-electron ΔSCF in PySCF: Hf 4f was, on average over 3 shifts, 0.29 eV (21%) too large. Each value is a layer's mean, in one small model, and atoms of one bonding differ by a few tenths of an eV in a glass. The core is frozen but for the hole."}, {"for": ["25% (amorphous HfO₂, in a stack of HfO₂/SiO₂ on Si₀.₇₅Ge₀.₂₅(001))"], "about": "XPS binding energies by ΔSCF in VASP 6.6.1, with plane waves to 420 eV and PAW potentials, in the screened hybrid HSE06, the meta-GGA r²SCAN and the GGA PBEsol, each self-consistent. A binding energy is the total energy with one core electron taken from one atom, less the ground state's, with the atoms held. The valence electrons relax about the hole. The hole is spherical and has no spin, and the other core electrons are frozen, so there are no multiplets, spin–orbit splittings, satellites or widths. The structures were relaxed beforehand in our DFT code's HSE06. The runs have the one k-point (¼, ¼, ¼). The electron leaves the cell, and the hole's periodic images are removed by this study's own solution of Komsa and Pasquarello's model, with the layers' calculated optical permittivities. That leaves a lone hole at its nearest interface, with the thick layer on each side going on for ever, and with any layer of under 8.5 Å between them as it is. No layer has free carriers. Each binding energy is calculated as a difference from the same line in a gas. A shift uses no measured value. The valence edge of Si₀.₇₅Ge₀.₂₅ is its bulk's, at the layer's middle in the clean stack, in each functional's own bands, and a crystal's includes spin–orbit coupling. Its distance from this cell's last filled level is our DFT code's, with r²SCAN's for PBEsol. A measurement from the Fermi level is higher by that level's height over the edge. Against measurements, this study's HSE06 values (r²SCAN's at metals) were off on average by 0.32 eV (28.4%) in 55 shifts of atoms at interfaces or defects (with the right sign in 50 of the 51 of 0.3 eV or more), 0.33 eV (12.1%) in 16 shifts between layers (with the right sign in 16 of the 16 of 0.3 eV or more) and 0.42 eV (42% of a typical shift of 1 eV) in 38 lines counted from another element's or from a metal's Fermi level. Our marks are 25% with nine right signs in ten for each of the first two groups, and 0.5 eV for the third. By those, the first misses. Without GeO₂'s values, whose miss led us to change Ge's PAW file, the first group was 0.29 eV (26.6%) off, and the first misses. 49 more measured values have no calculated one. A measured peak's assignment to a bonding is itself often inferred, and some were measured on another shell, as Ga's and Ge's 3d. As a test of the frozen core, HSE06's shifts between gas molecules were set against all-electron ΔSCF in PySCF: Hf 4f was, on average over 3 shifts, 0.29 eV (21%) too large. Each value is a layer's mean, in one small model, and atoms of one bonding differ by a few tenths of an eV in a glass. The core is frozen but for the hole."}, {"for": ["50% (amorphous HfO₂, in a stack of HfO₂/SiO₂ on Si₀.₅Ge₀.₅(001))"], "about": "XPS binding energies by ΔSCF in VASP 6.6.1, with plane waves to 420 eV and PAW potentials, in the screened hybrid HSE06, the meta-GGA r²SCAN and the GGA PBEsol, each self-consistent. A binding energy is the total energy with one core electron taken from one atom, less the ground state's, with the atoms held. The valence electrons relax about the hole. The hole is spherical and has no spin, and the other core electrons are frozen, so there are no multiplets, spin–orbit splittings, satellites or widths. The structures were relaxed beforehand in our DFT code's HSE06. The runs have the one k-point (¼, ¼, ¼). The electron leaves the cell, and the hole's periodic images are removed by this study's own solution of Komsa and Pasquarello's model, with the layers' calculated optical permittivities. That leaves a lone hole at its nearest interface, with the thick layer on each side going on for ever, and with any layer of under 8.5 Å between them as it is. No layer has free carriers. Each binding energy is calculated as a difference from the same line in a gas. A shift uses no measured value. The valence edge of Si₀.₅Ge₀.₅ is its bulk's, at the layer's middle in the clean stack, in each functional's own bands, and a crystal's includes spin–orbit coupling. Its distance from this cell's last filled level is our DFT code's, with r²SCAN's for PBEsol. A measurement from the Fermi level is higher by that level's height over the edge. Against measurements, this study's HSE06 values (r²SCAN's at metals) were off on average by 0.32 eV (28.4%) in 55 shifts of atoms at interfaces or defects (with the right sign in 50 of the 51 of 0.3 eV or more), 0.33 eV (12.1%) in 16 shifts between layers (with the right sign in 16 of the 16 of 0.3 eV or more) and 0.42 eV (42% of a typical shift of 1 eV) in 38 lines counted from another element's or from a metal's Fermi level. Our marks are 25% with nine right signs in ten for each of the first two groups, and 0.5 eV for the third. By those, the first misses. Without GeO₂'s values, whose miss led us to change Ge's PAW file, the first group was 0.29 eV (26.6%) off, and the first misses. 49 more measured values have no calculated one. A measured peak's assignment to a bonding is itself often inferred, and some were measured on another shell, as Ga's and Ge's 3d. As a test of the frozen core, HSE06's shifts between gas molecules were set against all-electron ΔSCF in PySCF: Hf 4f was, on average over 3 shifts, 0.29 eV (21%) too large. Each value is a layer's mean, in one small model, and atoms of one bonding differ by a few tenths of an eV in a glass. The core is frozen but for the hole."}], "members": [{"member": "0% (amorphous HfO₂, in a stack of HfO₂/SiO₂ on Si(001))", "note": "In our DFT code's HSE06 its barrier for holes from Si into amorphous SiO₂, as a mean over its interfaces, is 0.61 eV (14%) under the median of 4 laboratories' measurements. In our DFT code's HSE06 its barrier for holes from amorphous HfO₂ into amorphous SiO₂, as a mean over its interfaces, is 0.54 eV (53%) under the median of 2 laboratories' measurements.", "HSE06": -8.32, "r²SCAN": -8.02, "PBEsol": -7.92}, {"member": "25% (amorphous HfO₂, in a stack of HfO₂/SiO₂ on Si₀.₇₅Ge₀.₂₅(001))", "note": "In our DFT code's HSE06 its barrier for holes from amorphous HfO₂ into amorphous SiO₂, as a mean over its interfaces, is 0.54 eV (53%) under the median of 2 laboratories' measurements.", "HSE06": -8.04, "r²SCAN": -7.76, "PBEsol": -7.68}, {"member": "50% (amorphous HfO₂, in a stack of HfO₂/SiO₂ on Si₀.₅Ge₀.₅(001))", "note": "In our DFT code's HSE06 its barrier for holes from amorphous HfO₂ into amorphous SiO₂, as a mean over its interfaces, is 0.54 eV (53%) under the median of 2 laboratories' measurements.", "HSE06": -7.8, "r²SCAN": -7.53, "PBEsol": -7.47}], "agreement": {"margin": 0.1, "all methods": {"on_each_member's_sign": {"agree": 3, "disagree": 0}, "on_each_pair's_order": {"agree": 3, "disagree": 0}}, "r²SCAN against HSE06": {"on_each_member's_sign": {"agree": 3, "disagree": 0}, "on_each_pair's_order": {"agree": 3, "disagree": 0}, "mean_difference": 0.283, "mean_absolute_difference_as_percent_of_the_mean_size": 3.5, "mean_absolute_difference_in_changes_between_members_as_percent_of_their_mean_size": 5.8}, "PBEsol against HSE06": {"on_each_member's_sign": {"agree": 3, "disagree": 0}, "on_each_pair's_order": {"agree": 3, "disagree": 0}, "mean_difference": 0.363, "mean_absolute_difference_as_percent_of_the_mean_size": 4.5, "mean_absolute_difference_in_changes_between_members_as_percent_of_their_mean_size": 13.5}}}, {"quantity": "the mean O 1s binding energy from the valence edge of the first layer, in eV, in layer 3", "methods_and_checks": [{"for": ["0% (amorphous HfO₂, in a stack of HfO₂/SiO₂ on Si(001))"], "about": "XPS binding energies by ΔSCF in VASP 6.6.1, with plane waves to 420 eV and PAW potentials, in the screened hybrid HSE06, the meta-GGA r²SCAN and the GGA PBEsol, each self-consistent. A binding energy is the total energy with one core electron taken from one atom, less the ground state's, with the atoms held. The valence electrons relax about the hole. The hole is spherical and has no spin, and the other core electrons are frozen, so there are no multiplets, spin–orbit splittings, satellites or widths. The structures were relaxed beforehand in our DFT code's HSE06. The runs have the one k-point (¼, ¼, ¼). The electron leaves the cell, and the hole's periodic images are removed by this study's own solution of Komsa and Pasquarello's model, with the layers' calculated optical permittivities. That leaves a lone hole at its nearest interface, with the thick layer on each side going on for ever, and with any layer of under 8.5 Å between them as it is. No layer has free carriers. Each binding energy is calculated as a difference from the same line in a gas, and put on an absolute scale by the measured O 1s at 539.9 eV in H₂O (as given in Huang, J. Chem. Theory Comput., 20, 7990, 2024). A shift uses no measured value. The valence edge of Si is its bulk's, at the layer's middle in the clean stack, in each functional's own bands, and a crystal's includes spin–orbit coupling. Its distance from this cell's last filled level is our DFT code's, with r²SCAN's for PBEsol. A measurement from the Fermi level is higher by that level's height over the edge. Against measurements, this study's HSE06 values (r²SCAN's at metals) were off on average by 0.32 eV (28.4%) in 55 shifts of atoms at interfaces or defects (with the right sign in 50 of the 51 of 0.3 eV or more), 0.33 eV (12.1%) in 16 shifts between layers (with the right sign in 16 of the 16 of 0.3 eV or more) and 0.42 eV (42% of a typical shift of 1 eV) in 38 lines counted from another element's or from a metal's Fermi level. Our marks are 25% with nine right signs in ten for each of the first two groups, and 0.5 eV for the third. By those, the first misses. Without GeO₂'s values, whose miss led us to change Ge's PAW file, the first group was 0.29 eV (26.6%) off, and the first misses. 49 more measured values have no calculated one. A measured peak's assignment to a bonding is itself often inferred, and some were measured on another shell, as Ga's and Ge's 3d. Of the shifts in the first two groups, O's 12 were 0.50 eV (32.1%) off. As a test of the frozen core, HSE06's shifts between gas molecules were set against all-electron ΔSCF in PySCF: O 1s was, on average over 15 shifts, 0.02 eV (1%) off. Each value is a layer's mean, in one small model, and atoms of one bonding differ by a few tenths of an eV in a glass. The core is frozen but for the hole."}, {"for": ["25% (amorphous HfO₂, in a stack of HfO₂/SiO₂ on Si₀.₇₅Ge₀.₂₅(001))"], "about": "XPS binding energies by ΔSCF in VASP 6.6.1, with plane waves to 420 eV and PAW potentials, in the screened hybrid HSE06, the meta-GGA r²SCAN and the GGA PBEsol, each self-consistent. A binding energy is the total energy with one core electron taken from one atom, less the ground state's, with the atoms held. The valence electrons relax about the hole. The hole is spherical and has no spin, and the other core electrons are frozen, so there are no multiplets, spin–orbit splittings, satellites or widths. The structures were relaxed beforehand in our DFT code's HSE06. The runs have the one k-point (¼, ¼, ¼). The electron leaves the cell, and the hole's periodic images are removed by this study's own solution of Komsa and Pasquarello's model, with the layers' calculated optical permittivities. That leaves a lone hole at its nearest interface, with the thick layer on each side going on for ever, and with any layer of under 8.5 Å between them as it is. No layer has free carriers. Each binding energy is calculated as a difference from the same line in a gas, and put on an absolute scale by the measured O 1s at 539.9 eV in H₂O (as given in Huang, J. Chem. Theory Comput., 20, 7990, 2024). A shift uses no measured value. The valence edge of Si₀.₇₅Ge₀.₂₅ is its bulk's, at the layer's middle in the clean stack, in each functional's own bands, and a crystal's includes spin–orbit coupling. Its distance from this cell's last filled level is our DFT code's, with r²SCAN's for PBEsol. A measurement from the Fermi level is higher by that level's height over the edge. Against measurements, this study's HSE06 values (r²SCAN's at metals) were off on average by 0.32 eV (28.4%) in 55 shifts of atoms at interfaces or defects (with the right sign in 50 of the 51 of 0.3 eV or more), 0.33 eV (12.1%) in 16 shifts between layers (with the right sign in 16 of the 16 of 0.3 eV or more) and 0.42 eV (42% of a typical shift of 1 eV) in 38 lines counted from another element's or from a metal's Fermi level. Our marks are 25% with nine right signs in ten for each of the first two groups, and 0.5 eV for the third. By those, the first misses. Without GeO₂'s values, whose miss led us to change Ge's PAW file, the first group was 0.29 eV (26.6%) off, and the first misses. 49 more measured values have no calculated one. A measured peak's assignment to a bonding is itself often inferred, and some were measured on another shell, as Ga's and Ge's 3d. Of the shifts in the first two groups, O's 12 were 0.50 eV (32.1%) off. As a test of the frozen core, HSE06's shifts between gas molecules were set against all-electron ΔSCF in PySCF: O 1s was, on average over 15 shifts, 0.02 eV (1%) off. Each value is a layer's mean, in one small model, and atoms of one bonding differ by a few tenths of an eV in a glass. The core is frozen but for the hole."}, {"for": ["50% (amorphous HfO₂, in a stack of HfO₂/SiO₂ on Si₀.₅Ge₀.₅(001))"], "about": "XPS binding energies by ΔSCF in VASP 6.6.1, with plane waves to 420 eV and PAW potentials, in the screened hybrid HSE06, the meta-GGA r²SCAN and the GGA PBEsol, each self-consistent. A binding energy is the total energy with one core electron taken from one atom, less the ground state's, with the atoms held. The valence electrons relax about the hole. The hole is spherical and has no spin, and the other core electrons are frozen, so there are no multiplets, spin–orbit splittings, satellites or widths. The structures were relaxed beforehand in our DFT code's HSE06. The runs have the one k-point (¼, ¼, ¼). The electron leaves the cell, and the hole's periodic images are removed by this study's own solution of Komsa and Pasquarello's model, with the layers' calculated optical permittivities. That leaves a lone hole at its nearest interface, with the thick layer on each side going on for ever, and with any layer of under 8.5 Å between them as it is. No layer has free carriers. Each binding energy is calculated as a difference from the same line in a gas, and put on an absolute scale by the measured O 1s at 539.9 eV in H₂O (as given in Huang, J. Chem. Theory Comput., 20, 7990, 2024). A shift uses no measured value. The valence edge of Si₀.₅Ge₀.₅ is its bulk's, at the layer's middle in the clean stack, in each functional's own bands, and a crystal's includes spin–orbit coupling. Its distance from this cell's last filled level is our DFT code's, with r²SCAN's for PBEsol. A measurement from the Fermi level is higher by that level's height over the edge. Against measurements, this study's HSE06 values (r²SCAN's at metals) were off on average by 0.32 eV (28.4%) in 55 shifts of atoms at interfaces or defects (with the right sign in 50 of the 51 of 0.3 eV or more), 0.33 eV (12.1%) in 16 shifts between layers (with the right sign in 16 of the 16 of 0.3 eV or more) and 0.42 eV (42% of a typical shift of 1 eV) in 38 lines counted from another element's or from a metal's Fermi level. Our marks are 25% with nine right signs in ten for each of the first two groups, and 0.5 eV for the third. By those, the first misses. Without GeO₂'s values, whose miss led us to change Ge's PAW file, the first group was 0.29 eV (26.6%) off, and the first misses. 49 more measured values have no calculated one. A measured peak's assignment to a bonding is itself often inferred, and some were measured on another shell, as Ga's and Ge's 3d. Of the shifts in the first two groups, O's 12 were 0.50 eV (32.1%) off. As a test of the frozen core, HSE06's shifts between gas molecules were set against all-electron ΔSCF in PySCF: O 1s was, on average over 15 shifts, 0.02 eV (1%) off. Each value is a layer's mean, in one small model, and atoms of one bonding differ by a few tenths of an eV in a glass. The core is frozen but for the hole."}], "members": [{"member": "0% (amorphous HfO₂, in a stack of HfO₂/SiO₂ on Si(001))", "note": "In our DFT code's HSE06 its barrier for holes from Si into amorphous SiO₂, as a mean over its interfaces, is 0.61 eV (14%) under the median of 4 laboratories' measurements. In our DFT code's HSE06 its barrier for holes from amorphous HfO₂ into amorphous SiO₂, as a mean over its interfaces, is 0.54 eV (53%) under the median of 2 laboratories' measurements.", "HSE06": 530.63, "r²SCAN": 530.88, "PBEsol": 531.12}, {"member": "25% (amorphous HfO₂, in a stack of HfO₂/SiO₂ on Si₀.₇₅Ge₀.₂₅(001))", "note": "In our DFT code's HSE06 its barrier for holes from amorphous HfO₂ into amorphous SiO₂, as a mean over its interfaces, is 0.54 eV (53%) under the median of 2 laboratories' measurements.", "HSE06": 530.89, "r²SCAN": 531.14, "PBEsol": 531.36}, {"member": "50% (amorphous HfO₂, in a stack of HfO₂/SiO₂ on Si₀.₅Ge₀.₅(001))", "note": "In our DFT code's HSE06 its barrier for holes from amorphous HfO₂ into amorphous SiO₂, as a mean over its interfaces, is 0.54 eV (53%) under the median of 2 laboratories' measurements.", "HSE06": 531.11, "r²SCAN": 531.35, "PBEsol": 531.54}], "agreement": {"margin": 0.1, "all methods": {"on_each_member's_sign": {"agree": 3, "disagree": 0}, "on_each_pair's_order": {"agree": 3, "disagree": 0}}, "r²SCAN against HSE06": {"on_each_member's_sign": {"agree": 3, "disagree": 0}, "on_each_pair's_order": {"agree": 3, "disagree": 0}, "mean_difference": 0.247, "mean_absolute_difference_as_percent_of_the_mean_size": 0.0, "mean_absolute_difference_in_changes_between_members_as_percent_of_their_mean_size": 2.1}, "PBEsol against HSE06": {"on_each_member's_sign": {"agree": 3, "disagree": 0}, "on_each_pair's_order": {"agree": 3, "disagree": 0}, "mean_difference": 0.463, "mean_absolute_difference_as_percent_of_the_mean_size": 0.1, "mean_absolute_difference_in_changes_between_members_as_percent_of_their_mean_size": 12.5}}}, {"quantity": "the mean O 1s binding energy from the valence edge of the first layer, in eV, in layer 2", "methods_and_checks": [{"for": ["0% (amorphous SiO₂, in a stack of HfO₂/SiO₂ on Si(001))"], "about": "XPS binding energies by ΔSCF in VASP 6.6.1, with plane waves to 420 eV and PAW potentials, in the screened hybrid HSE06, the meta-GGA r²SCAN and the GGA PBEsol, each self-consistent. A binding energy is the total energy with one core electron taken from one atom, less the ground state's, with the atoms held. The valence electrons relax about the hole. The hole is spherical and has no spin, and the other core electrons are frozen, so there are no multiplets, spin–orbit splittings, satellites or widths. The structures were relaxed beforehand in our DFT code's HSE06. The runs have the one k-point (¼, ¼, ¼). The electron leaves the cell, and the hole's periodic images are removed by this study's own solution of Komsa and Pasquarello's model, with the layers' calculated optical permittivities. That leaves a lone hole at its nearest interface, with the thick layer on each side going on for ever, and with any layer of under 8.5 Å between them as it is. No layer has free carriers. Each binding energy is calculated as a difference from the same line in a gas, and put on an absolute scale by the measured O 1s at 539.9 eV in H₂O (as given in Huang, J. Chem. Theory Comput., 20, 7990, 2024). A shift uses no measured value. The valence edge of Si is its bulk's, at the layer's middle in the clean stack, in each functional's own bands, and a crystal's includes spin–orbit coupling. Its distance from this cell's last filled level is our DFT code's, with r²SCAN's for PBEsol. A measurement from the Fermi level is higher by that level's height over the edge. Against measurements, this study's HSE06 values (r²SCAN's at metals) were off on average by 0.32 eV (28.4%) in 55 shifts of atoms at interfaces or defects (with the right sign in 50 of the 51 of 0.3 eV or more), 0.33 eV (12.1%) in 16 shifts between layers (with the right sign in 16 of the 16 of 0.3 eV or more) and 0.42 eV (42% of a typical shift of 1 eV) in 38 lines counted from another element's or from a metal's Fermi level. Our marks are 25% with nine right signs in ten for each of the first two groups, and 0.5 eV for the third. By those, the first misses. Without GeO₂'s values, whose miss led us to change Ge's PAW file, the first group was 0.29 eV (26.6%) off, and the first misses. 49 more measured values have no calculated one. A measured peak's assignment to a bonding is itself often inferred, and some were measured on another shell, as Ga's and Ge's 3d. Of the shifts in the first two groups, O's 12 were 0.50 eV (32.1%) off. As a test of the frozen core, HSE06's shifts between gas molecules were set against all-electron ΔSCF in PySCF: O 1s was, on average over 15 shifts, 0.02 eV (1%) off. Each value is a layer's mean, in one small model, and atoms of one bonding differ by a few tenths of an eV in a glass. The core is frozen but for the hole."}, {"for": ["25% (amorphous SiO₂, in a stack of HfO₂/SiO₂ on Si₀.₇₅Ge₀.₂₅(001))"], "about": "XPS binding energies by ΔSCF in VASP 6.6.1, with plane waves to 420 eV and PAW potentials, in the screened hybrid HSE06, the meta-GGA r²SCAN and the GGA PBEsol, each self-consistent. A binding energy is the total energy with one core electron taken from one atom, less the ground state's, with the atoms held. The valence electrons relax about the hole. The hole is spherical and has no spin, and the other core electrons are frozen, so there are no multiplets, spin–orbit splittings, satellites or widths. The structures were relaxed beforehand in our DFT code's HSE06. The runs have the one k-point (¼, ¼, ¼). The electron leaves the cell, and the hole's periodic images are removed by this study's own solution of Komsa and Pasquarello's model, with the layers' calculated optical permittivities. That leaves a lone hole at its nearest interface, with the thick layer on each side going on for ever, and with any layer of under 8.5 Å between them as it is. No layer has free carriers. Each binding energy is calculated as a difference from the same line in a gas, and put on an absolute scale by the measured O 1s at 539.9 eV in H₂O (as given in Huang, J. Chem. Theory Comput., 20, 7990, 2024). A shift uses no measured value. The valence edge of Si₀.₇₅Ge₀.₂₅ is its bulk's, at the layer's middle in the clean stack, in each functional's own bands, and a crystal's includes spin–orbit coupling. Its distance from this cell's last filled level is our DFT code's, with r²SCAN's for PBEsol. A measurement from the Fermi level is higher by that level's height over the edge. Against measurements, this study's HSE06 values (r²SCAN's at metals) were off on average by 0.32 eV (28.4%) in 55 shifts of atoms at interfaces or defects (with the right sign in 50 of the 51 of 0.3 eV or more), 0.33 eV (12.1%) in 16 shifts between layers (with the right sign in 16 of the 16 of 0.3 eV or more) and 0.42 eV (42% of a typical shift of 1 eV) in 38 lines counted from another element's or from a metal's Fermi level. Our marks are 25% with nine right signs in ten for each of the first two groups, and 0.5 eV for the third. By those, the first misses. Without GeO₂'s values, whose miss led us to change Ge's PAW file, the first group was 0.29 eV (26.6%) off, and the first misses. 49 more measured values have no calculated one. A measured peak's assignment to a bonding is itself often inferred, and some were measured on another shell, as Ga's and Ge's 3d. Of the shifts in the first two groups, O's 12 were 0.50 eV (32.1%) off. As a test of the frozen core, HSE06's shifts between gas molecules were set against all-electron ΔSCF in PySCF: O 1s was, on average over 15 shifts, 0.02 eV (1%) off. Each value is a layer's mean, in one small model, and atoms of one bonding differ by a few tenths of an eV in a glass. The core is frozen but for the hole."}, {"for": ["50% (amorphous SiO₂, in a stack of HfO₂/SiO₂ on Si₀.₅Ge₀.₅(001))"], "about": "XPS binding energies by ΔSCF in VASP 6.6.1, with plane waves to 420 eV and PAW potentials, in the screened hybrid HSE06, the meta-GGA r²SCAN and the GGA PBEsol, each self-consistent. A binding energy is the total energy with one core electron taken from one atom, less the ground state's, with the atoms held. The valence electrons relax about the hole. The hole is spherical and has no spin, and the other core electrons are frozen, so there are no multiplets, spin–orbit splittings, satellites or widths. The structures were relaxed beforehand in our DFT code's HSE06. The runs have the one k-point (¼, ¼, ¼). The electron leaves the cell, and the hole's periodic images are removed by this study's own solution of Komsa and Pasquarello's model, with the layers' calculated optical permittivities. That leaves a lone hole at its nearest interface, with the thick layer on each side going on for ever, and with any layer of under 8.5 Å between them as it is. No layer has free carriers. Each binding energy is calculated as a difference from the same line in a gas, and put on an absolute scale by the measured O 1s at 539.9 eV in H₂O (as given in Huang, J. Chem. Theory Comput., 20, 7990, 2024). A shift uses no measured value. The valence edge of Si₀.₅Ge₀.₅ is its bulk's, at the layer's middle in the clean stack, in each functional's own bands, and a crystal's includes spin–orbit coupling. Its distance from this cell's last filled level is our DFT code's, with r²SCAN's for PBEsol. A measurement from the Fermi level is higher by that level's height over the edge. Against measurements, this study's HSE06 values (r²SCAN's at metals) were off on average by 0.32 eV (28.4%) in 55 shifts of atoms at interfaces or defects (with the right sign in 50 of the 51 of 0.3 eV or more), 0.33 eV (12.1%) in 16 shifts between layers (with the right sign in 16 of the 16 of 0.3 eV or more) and 0.42 eV (42% of a typical shift of 1 eV) in 38 lines counted from another element's or from a metal's Fermi level. Our marks are 25% with nine right signs in ten for each of the first two groups, and 0.5 eV for the third. By those, the first misses. Without GeO₂'s values, whose miss led us to change Ge's PAW file, the first group was 0.29 eV (26.6%) off, and the first misses. 49 more measured values have no calculated one. A measured peak's assignment to a bonding is itself often inferred, and some were measured on another shell, as Ga's and Ge's 3d. Of the shifts in the first two groups, O's 12 were 0.50 eV (32.1%) off. As a test of the frozen core, HSE06's shifts between gas molecules were set against all-electron ΔSCF in PySCF: O 1s was, on average over 15 shifts, 0.02 eV (1%) off. Each value is a layer's mean, in one small model, and atoms of one bonding differ by a few tenths of an eV in a glass. The core is frozen but for the hole."}], "members": [{"member": "0% (amorphous SiO₂, in a stack of HfO₂/SiO₂ on Si(001))", "note": "In our DFT code's HSE06 its barrier for holes from Si into amorphous SiO₂, as a mean over its interfaces, is 0.61 eV (14%) under the median of 4 laboratories' measurements. In our DFT code's HSE06 its barrier for holes from amorphous HfO₂ into amorphous SiO₂, as a mean over its interfaces, is 0.54 eV (53%) under the median of 2 laboratories' measurements.", "HSE06": 531.96, "r²SCAN": 532.28, "PBEsol": 532.44}, {"member": "25% (amorphous SiO₂, in a stack of HfO₂/SiO₂ on Si₀.₇₅Ge₀.₂₅(001))", "note": "In our DFT code's HSE06 its barrier for holes from amorphous HfO₂ into amorphous SiO₂, as a mean over its interfaces, is 0.54 eV (53%) under the median of 2 laboratories' measurements.", "HSE06": 532.23, "r²SCAN": 532.53, "PBEsol": 532.67}, {"member": "50% (amorphous SiO₂, in a stack of HfO₂/SiO₂ on Si₀.₅Ge₀.₅(001))", "note": "In our DFT code's HSE06 its barrier for holes from amorphous HfO₂ into amorphous SiO₂, as a mean over its interfaces, is 0.54 eV (53%) under the median of 2 laboratories' measurements.", "HSE06": 532.53, "r²SCAN": 532.81, "PBEsol": 532.93}], "agreement": {"margin": 0.1, "all methods": {"on_each_member's_sign": {"agree": 3, "disagree": 0}, "on_each_pair's_order": {"agree": 3, "disagree": 0}}, "r²SCAN against HSE06": {"on_each_member's_sign": {"agree": 3, "disagree": 0}, "on_each_pair's_order": {"agree": 3, "disagree": 0}, "mean_difference": 0.3, "mean_absolute_difference_as_percent_of_the_mean_size": 0.1, "mean_absolute_difference_in_changes_between_members_as_percent_of_their_mean_size": 7.0}, "PBEsol against HSE06": {"on_each_member's_sign": {"agree": 3, "disagree": 0}, "on_each_pair's_order": {"agree": 3, "disagree": 0}, "mean_difference": 0.44, "mean_absolute_difference_as_percent_of_the_mean_size": 0.1, "mean_absolute_difference_in_changes_between_members_as_percent_of_their_mean_size": 14.0}}}, {"quantity": "the mean O 1s binding energy from the valence edge of the first layer, in eV, in layer 4", "methods_and_checks": [{"for": ["0% (amorphous SiO₂, in a stack of HfO₂/SiO₂ on Si(001))"], "about": "XPS binding energies by ΔSCF in VASP 6.6.1, with plane waves to 420 eV and PAW potentials, in the screened hybrid HSE06, the meta-GGA r²SCAN and the GGA PBEsol, each self-consistent. A binding energy is the total energy with one core electron taken from one atom, less the ground state's, with the atoms held. The valence electrons relax about the hole. The hole is spherical and has no spin, and the other core electrons are frozen, so there are no multiplets, spin–orbit splittings, satellites or widths. The structures were relaxed beforehand in our DFT code's HSE06. The runs have the one k-point (¼, ¼, ¼). The electron leaves the cell, and the hole's periodic images are removed by this study's own solution of Komsa and Pasquarello's model, with the layers' calculated optical permittivities. That leaves a lone hole at its nearest interface, with the thick layer on each side going on for ever, and with any layer of under 8.5 Å between them as it is. No layer has free carriers. Each binding energy is calculated as a difference from the same line in a gas, and put on an absolute scale by the measured O 1s at 539.9 eV in H₂O (as given in Huang, J. Chem. Theory Comput., 20, 7990, 2024). A shift uses no measured value. The valence edge of Si is its bulk's, at the layer's middle in the clean stack, in each functional's own bands, and a crystal's includes spin–orbit coupling. Its distance from this cell's last filled level is our DFT code's, with r²SCAN's for PBEsol. A measurement from the Fermi level is higher by that level's height over the edge. Against measurements, this study's HSE06 values (r²SCAN's at metals) were off on average by 0.32 eV (28.4%) in 55 shifts of atoms at interfaces or defects (with the right sign in 50 of the 51 of 0.3 eV or more), 0.33 eV (12.1%) in 16 shifts between layers (with the right sign in 16 of the 16 of 0.3 eV or more) and 0.42 eV (42% of a typical shift of 1 eV) in 38 lines counted from another element's or from a metal's Fermi level. Our marks are 25% with nine right signs in ten for each of the first two groups, and 0.5 eV for the third. By those, the first misses. Without GeO₂'s values, whose miss led us to change Ge's PAW file, the first group was 0.29 eV (26.6%) off, and the first misses. 49 more measured values have no calculated one. A measured peak's assignment to a bonding is itself often inferred, and some were measured on another shell, as Ga's and Ge's 3d. Of the shifts in the first two groups, O's 12 were 0.50 eV (32.1%) off. As a test of the frozen core, HSE06's shifts between gas molecules were set against all-electron ΔSCF in PySCF: O 1s was, on average over 15 shifts, 0.02 eV (1%) off. Each value is a layer's mean, in one small model, and atoms of one bonding differ by a few tenths of an eV in a glass. The core is frozen but for the hole."}, {"for": ["25% (amorphous SiO₂, in a stack of HfO₂/SiO₂ on Si₀.₇₅Ge₀.₂₅(001))"], "about": "XPS binding energies by ΔSCF in VASP 6.6.1, with plane waves to 420 eV and PAW potentials, in the screened hybrid HSE06, the meta-GGA r²SCAN and the GGA PBEsol, each self-consistent. A binding energy is the total energy with one core electron taken from one atom, less the ground state's, with the atoms held. The valence electrons relax about the hole. The hole is spherical and has no spin, and the other core electrons are frozen, so there are no multiplets, spin–orbit splittings, satellites or widths. The structures were relaxed beforehand in our DFT code's HSE06. The runs have the one k-point (¼, ¼, ¼). The electron leaves the cell, and the hole's periodic images are removed by this study's own solution of Komsa and Pasquarello's model, with the layers' calculated optical permittivities. That leaves a lone hole at its nearest interface, with the thick layer on each side going on for ever, and with any layer of under 8.5 Å between them as it is. No layer has free carriers. Each binding energy is calculated as a difference from the same line in a gas, and put on an absolute scale by the measured O 1s at 539.9 eV in H₂O (as given in Huang, J. Chem. Theory Comput., 20, 7990, 2024). A shift uses no measured value. The valence edge of Si₀.₇₅Ge₀.₂₅ is its bulk's, at the layer's middle in the clean stack, in each functional's own bands, and a crystal's includes spin–orbit coupling. Its distance from this cell's last filled level is our DFT code's, with r²SCAN's for PBEsol. A measurement from the Fermi level is higher by that level's height over the edge. Against measurements, this study's HSE06 values (r²SCAN's at metals) were off on average by 0.32 eV (28.4%) in 55 shifts of atoms at interfaces or defects (with the right sign in 50 of the 51 of 0.3 eV or more), 0.33 eV (12.1%) in 16 shifts between layers (with the right sign in 16 of the 16 of 0.3 eV or more) and 0.42 eV (42% of a typical shift of 1 eV) in 38 lines counted from another element's or from a metal's Fermi level. Our marks are 25% with nine right signs in ten for each of the first two groups, and 0.5 eV for the third. By those, the first misses. Without GeO₂'s values, whose miss led us to change Ge's PAW file, the first group was 0.29 eV (26.6%) off, and the first misses. 49 more measured values have no calculated one. A measured peak's assignment to a bonding is itself often inferred, and some were measured on another shell, as Ga's and Ge's 3d. Of the shifts in the first two groups, O's 12 were 0.50 eV (32.1%) off. As a test of the frozen core, HSE06's shifts between gas molecules were set against all-electron ΔSCF in PySCF: O 1s was, on average over 15 shifts, 0.02 eV (1%) off. Each value is a layer's mean, in one small model, and atoms of one bonding differ by a few tenths of an eV in a glass. The core is frozen but for the hole."}, {"for": ["50% (amorphous SiO₂, in a stack of HfO₂/SiO₂ on Si₀.₅Ge₀.₅(001))"], "about": "XPS binding energies by ΔSCF in VASP 6.6.1, with plane waves to 420 eV and PAW potentials, in the screened hybrid HSE06, the meta-GGA r²SCAN and the GGA PBEsol, each self-consistent. A binding energy is the total energy with one core electron taken from one atom, less the ground state's, with the atoms held. The valence electrons relax about the hole. The hole is spherical and has no spin, and the other core electrons are frozen, so there are no multiplets, spin–orbit splittings, satellites or widths. The structures were relaxed beforehand in our DFT code's HSE06. The runs have the one k-point (¼, ¼, ¼). The electron leaves the cell, and the hole's periodic images are removed by this study's own solution of Komsa and Pasquarello's model, with the layers' calculated optical permittivities. That leaves a lone hole at its nearest interface, with the thick layer on each side going on for ever, and with any layer of under 8.5 Å between them as it is. No layer has free carriers. Each binding energy is calculated as a difference from the same line in a gas, and put on an absolute scale by the measured O 1s at 539.9 eV in H₂O (as given in Huang, J. Chem. Theory Comput., 20, 7990, 2024). A shift uses no measured value. The valence edge of Si₀.₅Ge₀.₅ is its bulk's, at the layer's middle in the clean stack, in each functional's own bands, and a crystal's includes spin–orbit coupling. Its distance from this cell's last filled level is our DFT code's, with r²SCAN's for PBEsol. A measurement from the Fermi level is higher by that level's height over the edge. Against measurements, this study's HSE06 values (r²SCAN's at metals) were off on average by 0.32 eV (28.4%) in 55 shifts of atoms at interfaces or defects (with the right sign in 50 of the 51 of 0.3 eV or more), 0.33 eV (12.1%) in 16 shifts between layers (with the right sign in 16 of the 16 of 0.3 eV or more) and 0.42 eV (42% of a typical shift of 1 eV) in 38 lines counted from another element's or from a metal's Fermi level. Our marks are 25% with nine right signs in ten for each of the first two groups, and 0.5 eV for the third. By those, the first misses. Without GeO₂'s values, whose miss led us to change Ge's PAW file, the first group was 0.29 eV (26.6%) off, and the first misses. 49 more measured values have no calculated one. A measured peak's assignment to a bonding is itself often inferred, and some were measured on another shell, as Ga's and Ge's 3d. Of the shifts in the first two groups, O's 12 were 0.50 eV (32.1%) off. As a test of the frozen core, HSE06's shifts between gas molecules were set against all-electron ΔSCF in PySCF: O 1s was, on average over 15 shifts, 0.02 eV (1%) off. Each value is a layer's mean, in one small model, and atoms of one bonding differ by a few tenths of an eV in a glass. The core is frozen but for the hole."}], "members": [{"member": "0% (amorphous SiO₂, in a stack of HfO₂/SiO₂ on Si(001))", "note": "In our DFT code's HSE06 its barrier for holes from Si into amorphous SiO₂, as a mean over its interfaces, is 0.61 eV (14%) under the median of 4 laboratories' measurements. In our DFT code's HSE06 its barrier for holes from amorphous HfO₂ into amorphous SiO₂, as a mean over its interfaces, is 0.54 eV (53%) under the median of 2 laboratories' measurements.", "HSE06": 532.02, "r²SCAN": 532.33, "PBEsol": 532.47}, {"member": "25% (amorphous SiO₂, in a stack of HfO₂/SiO₂ on Si₀.₇₅Ge₀.₂₅(001))", "note": "In our DFT code's HSE06 its barrier for holes from amorphous HfO₂ into amorphous SiO₂, as a mean over its interfaces, is 0.54 eV (53%) under the median of 2 laboratories' measurements.", "HSE06": 532.28, "r²SCAN": 532.57, "PBEsol": 532.7}, {"member": "50% (amorphous SiO₂, in a stack of HfO₂/SiO₂ on Si₀.₅Ge₀.₅(001))", "note": "In our DFT code's HSE06 its barrier for holes from amorphous HfO₂ into amorphous SiO₂, as a mean over its interfaces, is 0.54 eV (53%) under the median of 2 laboratories' measurements.", "HSE06": 532.51, "r²SCAN": 532.78, "PBEsol": 532.89}], "agreement": {"margin": 0.1, "all methods": {"on_each_member's_sign": {"agree": 3, "disagree": 0}, "on_each_pair's_order": {"agree": 3, "disagree": 0}}, "r²SCAN against HSE06": {"on_each_member's_sign": {"agree": 3, "disagree": 0}, "on_each_pair's_order": {"agree": 3, "disagree": 0}, "mean_difference": 0.29, "mean_absolute_difference_as_percent_of_the_mean_size": 0.1, "mean_absolute_difference_in_changes_between_members_as_percent_of_their_mean_size": 8.2}, "PBEsol against HSE06": {"on_each_member's_sign": {"agree": 3, "disagree": 0}, "on_each_pair's_order": {"agree": 3, "disagree": 0}, "mean_difference": 0.417, "mean_absolute_difference_as_percent_of_the_mean_size": 0.1, "mean_absolute_difference_in_changes_between_members_as_percent_of_their_mean_size": 14.3}}}, {"quantity": "the mean Si 2p binding energy from the valence edge of the first layer, in eV, in layer 2", "methods_and_checks": [{"for": ["0% (amorphous SiO₂, in a stack of HfO₂/SiO₂ on Si(001))"], "about": "XPS binding energies by ΔSCF in VASP 6.6.1, with plane waves to 420 eV and PAW potentials, in the screened hybrid HSE06, the meta-GGA r²SCAN and the GGA PBEsol, each self-consistent. A binding energy is the total energy with one core electron taken from one atom, less the ground state's, with the atoms held. The valence electrons relax about the hole. The hole is spherical and has no spin, and the other core electrons are frozen, so there are no multiplets, spin–orbit splittings, satellites or widths. The structures were relaxed beforehand in our DFT code's HSE06. The runs have the one k-point (¼, ¼, ¼). The electron leaves the cell, and the hole's periodic images are removed by this study's own solution of Komsa and Pasquarello's model, with the layers' calculated optical permittivities. That leaves a lone hole at its nearest interface, with the thick layer on each side going on for ever, and with any layer of under 8.5 Å between them as it is. No layer has free carriers. Each binding energy is calculated as a difference from the same line in a gas, and put on an absolute scale by the measured Si 2p at 107.3 eV in SiH₄ (as given in Ozaki, arXiv:1607.05544, 2016). A shift uses no measured value. The valence edge of Si is its bulk's, at the layer's middle in the clean stack, in each functional's own bands, and a crystal's includes spin–orbit coupling. Its distance from this cell's last filled level is our DFT code's, with r²SCAN's for PBEsol. A measurement from the Fermi level is higher by that level's height over the edge. Against measurements, this study's HSE06 values (r²SCAN's at metals) were off on average by 0.32 eV (28.4%) in 55 shifts of atoms at interfaces or defects (with the right sign in 50 of the 51 of 0.3 eV or more), 0.33 eV (12.1%) in 16 shifts between layers (with the right sign in 16 of the 16 of 0.3 eV or more) and 0.42 eV (42% of a typical shift of 1 eV) in 38 lines counted from another element's or from a metal's Fermi level. Our marks are 25% with nine right signs in ten for each of the first two groups, and 0.5 eV for the third. By those, the first misses. Without GeO₂'s values, whose miss led us to change Ge's PAW file, the first group was 0.29 eV (26.6%) off, and the first misses. 49 more measured values have no calculated one. A measured peak's assignment to a bonding is itself often inferred, and some were measured on another shell, as Ga's and Ge's 3d. Of the shifts in the first two groups, Si's 36 were 0.20 eV (10.8%) off. As a test of the frozen core, HSE06's shifts between gas molecules were set against all-electron ΔSCF in PySCF: Si 2p was, on average over 5 shifts, 0.26 eV (12%) too large. Each value is a layer's mean, in one small model, and atoms of one bonding differ by a few tenths of an eV in a glass. The core is frozen but for the hole."}, {"for": ["25% (amorphous SiO₂, in a stack of HfO₂/SiO₂ on Si₀.₇₅Ge₀.₂₅(001))"], "about": "XPS binding energies by ΔSCF in VASP 6.6.1, with plane waves to 420 eV and PAW potentials, in the screened hybrid HSE06, the meta-GGA r²SCAN and the GGA PBEsol, each self-consistent. A binding energy is the total energy with one core electron taken from one atom, less the ground state's, with the atoms held. The valence electrons relax about the hole. The hole is spherical and has no spin, and the other core electrons are frozen, so there are no multiplets, spin–orbit splittings, satellites or widths. The structures were relaxed beforehand in our DFT code's HSE06. The runs have the one k-point (¼, ¼, ¼). The electron leaves the cell, and the hole's periodic images are removed by this study's own solution of Komsa and Pasquarello's model, with the layers' calculated optical permittivities. That leaves a lone hole at its nearest interface, with the thick layer on each side going on for ever, and with any layer of under 8.5 Å between them as it is. No layer has free carriers. Each binding energy is calculated as a difference from the same line in a gas, and put on an absolute scale by the measured Si 2p at 107.3 eV in SiH₄ (as given in Ozaki, arXiv:1607.05544, 2016). A shift uses no measured value. The valence edge of Si₀.₇₅Ge₀.₂₅ is its bulk's, at the layer's middle in the clean stack, in each functional's own bands, and a crystal's includes spin–orbit coupling. Its distance from this cell's last filled level is our DFT code's, with r²SCAN's for PBEsol. A measurement from the Fermi level is higher by that level's height over the edge. Against measurements, this study's HSE06 values (r²SCAN's at metals) were off on average by 0.32 eV (28.4%) in 55 shifts of atoms at interfaces or defects (with the right sign in 50 of the 51 of 0.3 eV or more), 0.33 eV (12.1%) in 16 shifts between layers (with the right sign in 16 of the 16 of 0.3 eV or more) and 0.42 eV (42% of a typical shift of 1 eV) in 38 lines counted from another element's or from a metal's Fermi level. Our marks are 25% with nine right signs in ten for each of the first two groups, and 0.5 eV for the third. By those, the first misses. Without GeO₂'s values, whose miss led us to change Ge's PAW file, the first group was 0.29 eV (26.6%) off, and the first misses. 49 more measured values have no calculated one. A measured peak's assignment to a bonding is itself often inferred, and some were measured on another shell, as Ga's and Ge's 3d. Of the shifts in the first two groups, Si's 36 were 0.20 eV (10.8%) off. As a test of the frozen core, HSE06's shifts between gas molecules were set against all-electron ΔSCF in PySCF: Si 2p was, on average over 5 shifts, 0.26 eV (12%) too large. Each value is a layer's mean, in one small model, and atoms of one bonding differ by a few tenths of an eV in a glass. The core is frozen but for the hole."}, {"for": ["50% (amorphous SiO₂, in a stack of HfO₂/SiO₂ on Si₀.₅Ge₀.₅(001))"], "about": "XPS binding energies by ΔSCF in VASP 6.6.1, with plane waves to 420 eV and PAW potentials, in the screened hybrid HSE06, the meta-GGA r²SCAN and the GGA PBEsol, each self-consistent. A binding energy is the total energy with one core electron taken from one atom, less the ground state's, with the atoms held. The valence electrons relax about the hole. The hole is spherical and has no spin, and the other core electrons are frozen, so there are no multiplets, spin–orbit splittings, satellites or widths. The structures were relaxed beforehand in our DFT code's HSE06. The runs have the one k-point (¼, ¼, ¼). The electron leaves the cell, and the hole's periodic images are removed by this study's own solution of Komsa and Pasquarello's model, with the layers' calculated optical permittivities. That leaves a lone hole at its nearest interface, with the thick layer on each side going on for ever, and with any layer of under 8.5 Å between them as it is. No layer has free carriers. Each binding energy is calculated as a difference from the same line in a gas, and put on an absolute scale by the measured Si 2p at 107.3 eV in SiH₄ (as given in Ozaki, arXiv:1607.05544, 2016). A shift uses no measured value. The valence edge of Si₀.₅Ge₀.₅ is its bulk's, at the layer's middle in the clean stack, in each functional's own bands, and a crystal's includes spin–orbit coupling. Its distance from this cell's last filled level is our DFT code's, with r²SCAN's for PBEsol. A measurement from the Fermi level is higher by that level's height over the edge. Against measurements, this study's HSE06 values (r²SCAN's at metals) were off on average by 0.32 eV (28.4%) in 55 shifts of atoms at interfaces or defects (with the right sign in 50 of the 51 of 0.3 eV or more), 0.33 eV (12.1%) in 16 shifts between layers (with the right sign in 16 of the 16 of 0.3 eV or more) and 0.42 eV (42% of a typical shift of 1 eV) in 38 lines counted from another element's or from a metal's Fermi level. Our marks are 25% with nine right signs in ten for each of the first two groups, and 0.5 eV for the third. By those, the first misses. Without GeO₂'s values, whose miss led us to change Ge's PAW file, the first group was 0.29 eV (26.6%) off, and the first misses. 49 more measured values have no calculated one. A measured peak's assignment to a bonding is itself often inferred, and some were measured on another shell, as Ga's and Ge's 3d. Of the shifts in the first two groups, Si's 36 were 0.20 eV (10.8%) off. As a test of the frozen core, HSE06's shifts between gas molecules were set against all-electron ΔSCF in PySCF: Si 2p was, on average over 5 shifts, 0.26 eV (12%) too large. Each value is a layer's mean, in one small model, and atoms of one bonding differ by a few tenths of an eV in a glass. The core is frozen but for the hole."}], "members": [{"member": "0% (amorphous SiO₂, in a stack of HfO₂/SiO₂ on Si(001))", "note": "In our DFT code's HSE06 its barrier for holes from Si into amorphous SiO₂, as a mean over its interfaces, is 0.61 eV (14%) under the median of 4 laboratories' measurements. In our DFT code's HSE06 its barrier for holes from amorphous HfO₂ into amorphous SiO₂, as a mean over its interfaces, is 0.54 eV (53%) under the median of 2 laboratories' measurements.", "HSE06": 102.87, "r²SCAN": 103.11, "PBEsol": 103.04}, {"member": "25% (amorphous SiO₂, in a stack of HfO₂/SiO₂ on Si₀.₇₅Ge₀.₂₅(001))", "note": "In our DFT code's HSE06 its barrier for holes from amorphous HfO₂ into amorphous SiO₂, as a mean over its interfaces, is 0.54 eV (53%) under the median of 2 laboratories' measurements.", "HSE06": 103.14, "r²SCAN": 103.36, "PBEsol": 103.27}, {"member": "50% (amorphous SiO₂, in a stack of HfO₂/SiO₂ on Si₀.₅Ge₀.₅(001))", "note": "In our DFT code's HSE06 its barrier for holes from amorphous HfO₂ into amorphous SiO₂, as a mean over its interfaces, is 0.54 eV (53%) under the median of 2 laboratories' measurements.", "HSE06": 103.39, "r²SCAN": 103.59, "PBEsol": 103.49}], "agreement": {"margin": 0.1, "all methods": {"on_each_member's_sign": {"agree": 3, "disagree": 0}, "on_each_pair's_order": {"agree": 3, "disagree": 0}}, "r²SCAN against HSE06": {"on_each_member's_sign": {"agree": 3, "disagree": 0}, "on_each_pair's_order": {"agree": 3, "disagree": 0}, "mean_difference": 0.22, "mean_absolute_difference_as_percent_of_the_mean_size": 0.2, "mean_absolute_difference_in_changes_between_members_as_percent_of_their_mean_size": 7.7}, "PBEsol against HSE06": {"on_each_member's_sign": {"agree": 3, "disagree": 0}, "on_each_pair's_order": {"agree": 3, "disagree": 0}, "mean_difference": 0.133, "mean_absolute_difference_as_percent_of_the_mean_size": 0.1, "mean_absolute_difference_in_changes_between_members_as_percent_of_their_mean_size": 13.5}}}, {"quantity": "the mean Si 2p binding energy from the valence edge of the first layer, in eV, in layer 4", "methods_and_checks": [{"for": ["0% (amorphous SiO₂, in a stack of HfO₂/SiO₂ on Si(001))"], "about": "XPS binding energies by ΔSCF in VASP 6.6.1, with plane waves to 420 eV and PAW potentials, in the screened hybrid HSE06, the meta-GGA r²SCAN and the GGA PBEsol, each self-consistent. A binding energy is the total energy with one core electron taken from one atom, less the ground state's, with the atoms held. The valence electrons relax about the hole. The hole is spherical and has no spin, and the other core electrons are frozen, so there are no multiplets, spin–orbit splittings, satellites or widths. The structures were relaxed beforehand in our DFT code's HSE06. The runs have the one k-point (¼, ¼, ¼). The electron leaves the cell, and the hole's periodic images are removed by this study's own solution of Komsa and Pasquarello's model, with the layers' calculated optical permittivities. That leaves a lone hole at its nearest interface, with the thick layer on each side going on for ever, and with any layer of under 8.5 Å between them as it is. No layer has free carriers. Each binding energy is calculated as a difference from the same line in a gas, and put on an absolute scale by the measured Si 2p at 107.3 eV in SiH₄ (as given in Ozaki, arXiv:1607.05544, 2016). A shift uses no measured value. The valence edge of Si is its bulk's, at the layer's middle in the clean stack, in each functional's own bands, and a crystal's includes spin–orbit coupling. Its distance from this cell's last filled level is our DFT code's, with r²SCAN's for PBEsol. A measurement from the Fermi level is higher by that level's height over the edge. Against measurements, this study's HSE06 values (r²SCAN's at metals) were off on average by 0.32 eV (28.4%) in 55 shifts of atoms at interfaces or defects (with the right sign in 50 of the 51 of 0.3 eV or more), 0.33 eV (12.1%) in 16 shifts between layers (with the right sign in 16 of the 16 of 0.3 eV or more) and 0.42 eV (42% of a typical shift of 1 eV) in 38 lines counted from another element's or from a metal's Fermi level. Our marks are 25% with nine right signs in ten for each of the first two groups, and 0.5 eV for the third. By those, the first misses. Without GeO₂'s values, whose miss led us to change Ge's PAW file, the first group was 0.29 eV (26.6%) off, and the first misses. 49 more measured values have no calculated one. A measured peak's assignment to a bonding is itself often inferred, and some were measured on another shell, as Ga's and Ge's 3d. Of the shifts in the first two groups, Si's 36 were 0.20 eV (10.8%) off. As a test of the frozen core, HSE06's shifts between gas molecules were set against all-electron ΔSCF in PySCF: Si 2p was, on average over 5 shifts, 0.26 eV (12%) too large. Each value is a layer's mean, in one small model, and atoms of one bonding differ by a few tenths of an eV in a glass. The core is frozen but for the hole."}, {"for": ["25% (amorphous SiO₂, in a stack of HfO₂/SiO₂ on Si₀.₇₅Ge₀.₂₅(001))"], "about": "XPS binding energies by ΔSCF in VASP 6.6.1, with plane waves to 420 eV and PAW potentials, in the screened hybrid HSE06, the meta-GGA r²SCAN and the GGA PBEsol, each self-consistent. A binding energy is the total energy with one core electron taken from one atom, less the ground state's, with the atoms held. The valence electrons relax about the hole. The hole is spherical and has no spin, and the other core electrons are frozen, so there are no multiplets, spin–orbit splittings, satellites or widths. The structures were relaxed beforehand in our DFT code's HSE06. The runs have the one k-point (¼, ¼, ¼). The electron leaves the cell, and the hole's periodic images are removed by this study's own solution of Komsa and Pasquarello's model, with the layers' calculated optical permittivities. That leaves a lone hole at its nearest interface, with the thick layer on each side going on for ever, and with any layer of under 8.5 Å between them as it is. No layer has free carriers. Each binding energy is calculated as a difference from the same line in a gas, and put on an absolute scale by the measured Si 2p at 107.3 eV in SiH₄ (as given in Ozaki, arXiv:1607.05544, 2016). A shift uses no measured value. The valence edge of Si₀.₇₅Ge₀.₂₅ is its bulk's, at the layer's middle in the clean stack, in each functional's own bands, and a crystal's includes spin–orbit coupling. Its distance from this cell's last filled level is our DFT code's, with r²SCAN's for PBEsol. A measurement from the Fermi level is higher by that level's height over the edge. Against measurements, this study's HSE06 values (r²SCAN's at metals) were off on average by 0.32 eV (28.4%) in 55 shifts of atoms at interfaces or defects (with the right sign in 50 of the 51 of 0.3 eV or more), 0.33 eV (12.1%) in 16 shifts between layers (with the right sign in 16 of the 16 of 0.3 eV or more) and 0.42 eV (42% of a typical shift of 1 eV) in 38 lines counted from another element's or from a metal's Fermi level. Our marks are 25% with nine right signs in ten for each of the first two groups, and 0.5 eV for the third. By those, the first misses. Without GeO₂'s values, whose miss led us to change Ge's PAW file, the first group was 0.29 eV (26.6%) off, and the first misses. 49 more measured values have no calculated one. A measured peak's assignment to a bonding is itself often inferred, and some were measured on another shell, as Ga's and Ge's 3d. Of the shifts in the first two groups, Si's 36 were 0.20 eV (10.8%) off. As a test of the frozen core, HSE06's shifts between gas molecules were set against all-electron ΔSCF in PySCF: Si 2p was, on average over 5 shifts, 0.26 eV (12%) too large. Each value is a layer's mean, in one small model, and atoms of one bonding differ by a few tenths of an eV in a glass. The core is frozen but for the hole."}, {"for": ["50% (amorphous SiO₂, in a stack of HfO₂/SiO₂ on Si₀.₅Ge₀.₅(001))"], "about": "XPS binding energies by ΔSCF in VASP 6.6.1, with plane waves to 420 eV and PAW potentials, in the screened hybrid HSE06, the meta-GGA r²SCAN and the GGA PBEsol, each self-consistent. A binding energy is the total energy with one core electron taken from one atom, less the ground state's, with the atoms held. The valence electrons relax about the hole. The hole is spherical and has no spin, and the other core electrons are frozen, so there are no multiplets, spin–orbit splittings, satellites or widths. The structures were relaxed beforehand in our DFT code's HSE06. The runs have the one k-point (¼, ¼, ¼). The electron leaves the cell, and the hole's periodic images are removed by this study's own solution of Komsa and Pasquarello's model, with the layers' calculated optical permittivities. That leaves a lone hole at its nearest interface, with the thick layer on each side going on for ever, and with any layer of under 8.5 Å between them as it is. No layer has free carriers. Each binding energy is calculated as a difference from the same line in a gas, and put on an absolute scale by the measured Si 2p at 107.3 eV in SiH₄ (as given in Ozaki, arXiv:1607.05544, 2016). A shift uses no measured value. The valence edge of Si₀.₅Ge₀.₅ is its bulk's, at the layer's middle in the clean stack, in each functional's own bands, and a crystal's includes spin–orbit coupling. Its distance from this cell's last filled level is our DFT code's, with r²SCAN's for PBEsol. A measurement from the Fermi level is higher by that level's height over the edge. Against measurements, this study's HSE06 values (r²SCAN's at metals) were off on average by 0.32 eV (28.4%) in 55 shifts of atoms at interfaces or defects (with the right sign in 50 of the 51 of 0.3 eV or more), 0.33 eV (12.1%) in 16 shifts between layers (with the right sign in 16 of the 16 of 0.3 eV or more) and 0.42 eV (42% of a typical shift of 1 eV) in 38 lines counted from another element's or from a metal's Fermi level. Our marks are 25% with nine right signs in ten for each of the first two groups, and 0.5 eV for the third. By those, the first misses. Without GeO₂'s values, whose miss led us to change Ge's PAW file, the first group was 0.29 eV (26.6%) off, and the first misses. 49 more measured values have no calculated one. A measured peak's assignment to a bonding is itself often inferred, and some were measured on another shell, as Ga's and Ge's 3d. Of the shifts in the first two groups, Si's 36 were 0.20 eV (10.8%) off. As a test of the frozen core, HSE06's shifts between gas molecules were set against all-electron ΔSCF in PySCF: Si 2p was, on average over 5 shifts, 0.26 eV (12%) too large. Each value is a layer's mean, in one small model, and atoms of one bonding differ by a few tenths of an eV in a glass. The core is frozen but for the hole."}], "members": [{"member": "0% (amorphous SiO₂, in a stack of HfO₂/SiO₂ on Si(001))", "note": "In our DFT code's HSE06 its barrier for holes from Si into amorphous SiO₂, as a mean over its interfaces, is 0.61 eV (14%) under the median of 4 laboratories' measurements. In our DFT code's HSE06 its barrier for holes from amorphous HfO₂ into amorphous SiO₂, as a mean over its interfaces, is 0.54 eV (53%) under the median of 2 laboratories' measurements.", "HSE06": 103.06, "r²SCAN": 103.29, "PBEsol": 103.2}, {"member": "25% (amorphous SiO₂, in a stack of HfO₂/SiO₂ on Si₀.₇₅Ge₀.₂₅(001))", "note": "In our DFT code's HSE06 its barrier for holes from amorphous HfO₂ into amorphous SiO₂, as a mean over its interfaces, is 0.54 eV (53%) under the median of 2 laboratories' measurements.", "HSE06": 103.34, "r²SCAN": 103.55, "PBEsol": 103.44}, {"member": "50% (amorphous SiO₂, in a stack of HfO₂/SiO₂ on Si₀.₅Ge₀.₅(001))", "note": "In our DFT code's HSE06 its barrier for holes from amorphous HfO₂ into amorphous SiO₂, as a mean over its interfaces, is 0.54 eV (53%) under the median of 2 laboratories' measurements.", "HSE06": 103.57, "r²SCAN": 103.76, "PBEsol": 103.63}], "agreement": {"margin": 0.1, "all methods": {"on_each_member's_sign": {"agree": 3, "disagree": 0}, "on_each_pair's_order": {"agree": 3, "disagree": 0}}, "r²SCAN against HSE06": {"on_each_member's_sign": {"agree": 3, "disagree": 0}, "on_each_pair's_order": {"agree": 3, "disagree": 0}, "mean_difference": 0.21, "mean_absolute_difference_as_percent_of_the_mean_size": 0.2, "mean_absolute_difference_in_changes_between_members_as_percent_of_their_mean_size": 7.8}, "PBEsol against HSE06": {"on_each_member's_sign": {"agree": 3, "disagree": 0}, "on_each_pair's_order": {"agree": 3, "disagree": 0}, "mean_difference": 0.1, "mean_absolute_difference_as_percent_of_the_mean_size": 0.1, "mean_absolute_difference_in_changes_between_members_as_percent_of_their_mean_size": 15.7}}}, {"quantity": "the mean Ge 2p binding energy from the valence edge of the first layer, less that of gaseous GeH₄ from the vacuum, in eV, in layer 1", "methods_and_checks": [{"for": ["25% (Si₀.₇₅Ge₀.₂₅, in a stack of HfO₂/SiO₂ on Si₀.₇₅Ge₀.₂₅(001))"], "about": "XPS binding energies by ΔSCF in VASP 6.6.1, with plane waves to 420 eV and PAW potentials, in the screened hybrid HSE06, the meta-GGA r²SCAN and the GGA PBEsol, each self-consistent. A binding energy is the total energy with one core electron taken from one atom, less the ground state's, with the atoms held. The valence electrons relax about the hole. The hole is spherical and has no spin, and the other core electrons are frozen, so there are no multiplets, spin–orbit splittings, satellites or widths. The structures were relaxed beforehand in our DFT code's HSE06. The runs have the one k-point (¼, ¼, ¼). The electron leaves the cell, and the hole's periodic images are removed by this study's own solution of Komsa and Pasquarello's model, with the layers' calculated optical permittivities. That leaves a lone hole at its nearest interface, with the thick layer on each side going on for ever, and with any layer of under 8.5 Å between them as it is. No layer has free carriers. Each binding energy is calculated as a difference from the same line in a gas. A shift uses no measured value. The valence edge of Si₀.₇₅Ge₀.₂₅ is its bulk's, at the layer's middle in the clean stack, in each functional's own bands, and a crystal's includes spin–orbit coupling. Its distance from this cell's last filled level is our DFT code's, with r²SCAN's for PBEsol. A measurement from the Fermi level is higher by that level's height over the edge. Against measurements, this study's HSE06 values (r²SCAN's at metals) were off on average by 0.32 eV (28.4%) in 55 shifts of atoms at interfaces or defects (with the right sign in 50 of the 51 of 0.3 eV or more), 0.33 eV (12.1%) in 16 shifts between layers (with the right sign in 16 of the 16 of 0.3 eV or more) and 0.42 eV (42% of a typical shift of 1 eV) in 38 lines counted from another element's or from a metal's Fermi level. Our marks are 25% with nine right signs in ten for each of the first two groups, and 0.5 eV for the third. By those, the first misses. Without GeO₂'s values, whose miss led us to change Ge's PAW file, the first group was 0.29 eV (26.6%) off, and the first misses. 49 more measured values have no calculated one. A measured peak's assignment to a bonding is itself often inferred, and some were measured on another shell, as Ga's and Ge's 3d. Of the shifts in the first two groups, Ge's 5 were 0.70 eV (39%) off, too small. As a test of the frozen core, HSE06's shifts between gas molecules were set against all-electron ΔSCF in PySCF: Ge 2p was, on average over 4 shifts, 0.04 eV (1%) too large. Each value is a layer's mean, in one small model, and atoms of one bonding differ by a few tenths of an eV in a glass. The core is frozen but for the hole."}, {"for": ["50% (Si₀.₅Ge₀.₅, in a stack of HfO₂/SiO₂ on Si₀.₅Ge₀.₅(001))"], "about": "XPS binding energies by ΔSCF in VASP 6.6.1, with plane waves to 420 eV and PAW potentials, in the screened hybrid HSE06, the meta-GGA r²SCAN and the GGA PBEsol, each self-consistent. A binding energy is the total energy with one core electron taken from one atom, less the ground state's, with the atoms held. The valence electrons relax about the hole. The hole is spherical and has no spin, and the other core electrons are frozen, so there are no multiplets, spin–orbit splittings, satellites or widths. The structures were relaxed beforehand in our DFT code's HSE06. The runs have the one k-point (¼, ¼, ¼). The electron leaves the cell, and the hole's periodic images are removed by this study's own solution of Komsa and Pasquarello's model, with the layers' calculated optical permittivities. That leaves a lone hole at its nearest interface, with the thick layer on each side going on for ever, and with any layer of under 8.5 Å between them as it is. No layer has free carriers. Each binding energy is calculated as a difference from the same line in a gas. A shift uses no measured value. The valence edge of Si₀.₅Ge₀.₅ is its bulk's, at the layer's middle in the clean stack, in each functional's own bands, and a crystal's includes spin–orbit coupling. Its distance from this cell's last filled level is our DFT code's, with r²SCAN's for PBEsol. A measurement from the Fermi level is higher by that level's height over the edge. Against measurements, this study's HSE06 values (r²SCAN's at metals) were off on average by 0.32 eV (28.4%) in 55 shifts of atoms at interfaces or defects (with the right sign in 50 of the 51 of 0.3 eV or more), 0.33 eV (12.1%) in 16 shifts between layers (with the right sign in 16 of the 16 of 0.3 eV or more) and 0.42 eV (42% of a typical shift of 1 eV) in 38 lines counted from another element's or from a metal's Fermi level. Our marks are 25% with nine right signs in ten for each of the first two groups, and 0.5 eV for the third. By those, the first misses. Without GeO₂'s values, whose miss led us to change Ge's PAW file, the first group was 0.29 eV (26.6%) off, and the first misses. 49 more measured values have no calculated one. A measured peak's assignment to a bonding is itself often inferred, and some were measured on another shell, as Ga's and Ge's 3d. Of the shifts in the first two groups, Ge's 5 were 0.70 eV (39%) off, too small. As a test of the frozen core, HSE06's shifts between gas molecules were set against all-electron ΔSCF in PySCF: Ge 2p was, on average over 4 shifts, 0.04 eV (1%) too large. Each value is a layer's mean, in one small model, and atoms of one bonding differ by a few tenths of an eV in a glass. The core is frozen but for the hole."}], "members": [{"member": "25% (Si₀.₇₅Ge₀.₂₅, in a stack of HfO₂/SiO₂ on Si₀.₇₅Ge₀.₂₅(001))", "note": "In our DFT code's HSE06 its barrier for holes from amorphous HfO₂ into amorphous SiO₂, as a mean over its interfaces, is 0.54 eV (53%) under the median of 2 laboratories' measurements.", "HSE06": -7.98, "r²SCAN": -7.84, "PBEsol": -7.61}, {"member": "50% (Si₀.₅Ge₀.₅, in a stack of HfO₂/SiO₂ on Si₀.₅Ge₀.₅(001))", "note": "In our DFT code's HSE06 its barrier for holes from amorphous HfO₂ into amorphous SiO₂, as a mean over its interfaces, is 0.54 eV (53%) under the median of 2 laboratories' measurements.", "HSE06": -7.75, "r²SCAN": -7.63, "PBEsol": -7.41}], "agreement": {"margin": 0.1, "all methods": {"on_each_member's_sign": {"agree": 2, "disagree": 0}, "on_each_pair's_order": {"agree": 1, "disagree": 0}}, "r²SCAN against HSE06": {"on_each_member's_sign": {"agree": 2, "disagree": 0}, "on_each_pair's_order": {"agree": 1, "disagree": 0}, "mean_difference": 0.13, "mean_absolute_difference_as_percent_of_the_mean_size": 1.7, "mean_absolute_difference_in_changes_between_members_as_percent_of_their_mean_size": 8.7}, "PBEsol against HSE06": {"on_each_member's_sign": {"agree": 2, "disagree": 0}, "on_each_pair's_order": {"agree": 1, "disagree": 0}, "mean_difference": 0.355, "mean_absolute_difference_as_percent_of_the_mean_size": 4.5, "mean_absolute_difference_in_changes_between_members_as_percent_of_their_mean_size": 13.0}}}]}